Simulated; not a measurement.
{"formula": "EuZn2Ge2", "space_group": "P4/nmm", "property": "dilute substitutional solute", "of": {"solute": "P"}, "method": {"name": "r²SCAN supercell, relaxed in a fixed cell and corrected for its strain", "program": "dft", "known_error": "In pure non-magnetic metals, plain r²SCAN missed 22 measured heats of solution by 0.13 eV on average and up to 0.5, 32 changes of volume by 0.6 Å³ and up to 3.8, with transition metals' the worst, and 18 bindings with a vacancy by 0.07 eV and up to 0.2, and all three heats at saturation were 0.3 to 0.7 eV too high; no compound was checked; no magnet was checked in this functional."}, "notes": ["One atom of P took the place of one of Ge or Zn or Eu in an antiferromagnetic supercell of 100 atoms that repeats every 9.6 Å, and the atoms were relaxed in the fixed cell. Each of five unlike sites was calculated.", "An element's sites are numbered in the order in which the structure lists them.", "The remaining notes are on the crystal's structure and ground state.", "r²SCAN puts Eu's filled 4f levels too high, which narrows the gap of a compound of divalent Eu or closes it, and its volume can be 5% too small.", "r²SCAN can choose the wrong magnetic order in a metal."], "caution": "The crystal's structure or ground state is in some doubt; see the notes after the results.", "values": {"replaces": "Ge", "site": ["Ge", "2c", 0.25, 0.25, 0.8649], "heat_of_solution_from_its_element_eV": -0.51, "chemical_potential_of_the_replaced_atom_for_that_heat_from_its_element_eV": -0.06, "heat_of_solution_at_saturation_eV": 0.58, "change_of_volume_Å3_per_solute_atom": -2.6}, "structure": {"origin_choice": 2, "cell": {"a": 4.313, "c": 10.484}, "sites": [["Eu", "2c", 0.25, 0.25, 0.2502], ["Zn", "2a", 0.75, 0.25, 0], ["Zn", "2c", 0.25, 0.25, 0.6328], ["Ge", "2b", 0.75, 0.25, 0.5], ["Ge", "2c", 0.25, 0.25, 0.8649]], "relaxed_in": "r²SCAN", "starting_structure": "a calculated one from the Materials Project"}, "ground_state": {"method": "r²SCAN", "program": "dft", "energy_above_hull_meV_per_atom": 0, "magnetic_order": "antiferromagnetic", "kind_of_order_is_decided_in_this_method": false}, "notes_on_the_results": {"notes": ["Its heat of solution on Ge2 is −0.51 eV, counted from black P (space group Cmce; measured enthalpies usually start from red P or else from white P, which lies higher), so dissolving it gives off heat. That is for the growth of the host that favours the solute most, with a chemical potential, counted from the element at 0 K, of −0.06 eV for Ge, in equilibrium with solid Eu₃Zn₄Ge₄ (structure by analogy) and solid Eu₃Zn₈Ge₄ (structure by analogy). The heat would be −0.20 eV on Ge1, 1.10 eV on Zn2, 1.42 eV on Zn1 and 2.23 eV on Eu, in the growth that favours each. So those differences needn't be site preferences. The P prefers the site of Ge2 to that of Zn2 by 1.68 eV where the host is grown poorest in Ge, the site of Ge2 to that of Zn2 by 1.55 eV where it is poorest in Zn, and the site of Ge2 to that of Zn2 by 1.67 eV where it is poorest in Eu. At saturation the heat on Ge2 is 0.58 eV, with chemical potentials, counted from the elements at 0 K, of −1.03 eV for P and 0.00 eV for Ge, in equilibrium with solid EuZn₂P₂ from the Materials Project. The higher the heat at saturation, the less dissolves.", "With the P on Ge2, relaxing moves the nearest atoms: 5 Zn by 0.01 Å inwards on average. The P ends 0.04 Å off the site, and as nearest neighbours has 5 Zn at 2.37 to 2.59 Å. By the cell's stress and the host's bulk modulus, each atom of P would shrink the crystal by 2.6 Å³, or 13% of a mean atom's volume. The P has next to no moment.", "On Ge1 the P would change the volume by −1.8 Å³, and has 4 Zn at 2.50 Å and 4 Ge at 3.13 Å. On Zn2 it would change the volume by +5.2 Å³, and has 5 Ge at 2.36 to 2.68 Å. On Zn1 it would change the volume by +5.3 Å³, and has 4 Ge at 2.61 Å and 4 Zn at 3.13 Å. On Eu it would change the volume by +4.4 Å³, ends 1.43 Å off the site, and has 3 Zn at 2.45 to 2.81 Å and 2 Ge at 2.51 Å.", "No site between the atoms was calculated. Each cell was relaxed again after the P had been pushed 0.3 Å off its place, so that no symmetry could hold it. That gained no more than 0.02 eV. A lower form may still have been missed. Zero-point motion and the entropy of vibrations are left out.", "The remaining notes are on the crystal's structure and ground state.", "The magnetic order is undecided, since the lowest states are too close to rank with confidence."]}, "run_times": {"this_property": ["Choice of a supercell: 1 s on 16 vCPUs (Intel Xeon).", "r²SCAN single point, 3 runs (20 atoms, 450 k-points, spin-polarised): 85 s to 4.4 min each on 16 vCPUs, summing to 8.3 min.", "r²SCAN single point, 7 runs (100 atoms, 90 k-points, spin-polarised): 26 to 38 min each on 32 vCPUs (Intel Xeon), summing to 3.5 h.", "r²SCAN relaxation in a fixed cell, 16 runs (100 atoms, 9 k-points, spin-polarised): from 3.2 min (5 steps) to 26 min (13 steps) on 16 vCPUs, summing to 2.3 h.", "Together these used 150 vCPU-hours.", "Its runs, timed or not, include those on the perfect crystal, but not any shared ones behind its elements' energies and its competing phases."]}}